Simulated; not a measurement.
{"formula": "MnVO(PO4)", "space_group": "P-1", "property": "magnetic ordering temperature, exchange couplings and magnons", "method": {"name": "r²SCAN+U (U = 1.7 eV on Mn and 1 eV on V) fit to collinear orders' energies, with a classical Monte Carlo", "program": "The DFT code and UppASD 6.0.2", "known_error": "On oxides and fluorides with a U it was mostly too low, and came within a quarter of the measured ordering temperature for 7 of 9 in our first test but only 1 of 11 in a second, where it gave 0.1 to 2 times the measured one, and it was far too high for a ferromagnetic iodide."}, "notes": ["The couplings are from the energies of collinear orders, with the relaxed crystal held. 25 runs were made, in cells of up to 32 atoms. The k-meshes have 24 to 60 points.", "The magnons are from linear spin-wave theory without anisotropy.", "The Curie–Weiss temperature is much rougher than an ordering temperature, and can have the wrong sign where couplings compete.", "A coupling's neighbours are the number of such pairs that an atom of its first site has, on average.", "With a U the couplings and magnons may still be too strong. Classical spins order too low, which can hide that in the temperature.", "The remaining notes are on the crystal's structure and ground state.", "In our tests on oxides, the gap in r²SCAN with a U missed measured ones by 0.5 eV on average, and was about as often too wide as too narrow.", "r²SCAN+U can choose the wrong magnetic order, or give one to a crystal that really has none."], "caution": "Some of these results are doubtful; see the notes after them.", "values": {"neel_temperature_K": 63, "mean_field_temperature_K": 135, "curie_weiss_temperature_K": -96, "model_keeps_the_order": true, "magnon_bandwidth_meV": 31, "fastest_magnon_speed_km_per_s": 6.7, "slowest_magnon_speed_km_per_s": 1.8, "mean_spins_with_what_they_induce_μB": {"Mn": 5.0, "V": 2.0}, "chief_couplings": [{"pair": "V–V", "distance_Å": 3.02, "neighbours": 1, "spins": "parallel", "J_meV": -9.4}, {"pair": "V–V", "distance_Å": 4.85, "neighbours": 1, "spins": "parallel", "J_meV": 2.1}, {"pair": "V–V", "distance_Å": 5.06, "neighbours": 2, "spins": "opposed", "J_meV": 0.6}, {"pair": "Mn–V", "distance_Å": 3.03, "neighbours": 1, "spins": "opposed", "J_meV": -13.9}, {"pair": "Mn–V", "distance_Å": 3.11, "neighbours": 1, "spins": "opposed", "J_meV": -9.5}, {"pair": "Mn–V", "distance_Å": 3.21, "neighbours": 1, "spins": "parallel", "J_meV": 0.7}, {"pair": "Mn–V", "distance_Å": 3.85, "neighbours": 1, "spins": "parallel", "J_meV": 5.8}, {"pair": "Mn–Mn", "distance_Å": 3.03, "neighbours": 1, "spins": "opposed", "J_meV": -6.2}, {"pair": "Mn–Mn", "distance_Å": 3.78, "neighbours": 1, "spins": "opposed", "J_meV": -8.0}]}, "structure": {"cell": {"a": 5.065, "b": 6.433, "c": 6.524, "alpha": 109.55, "beta": 107.04, "gamma": 98.56}, "sites": [["Mn", "2i", 0.1196, 0.244, 0.0317], ["V", "2i", 0.3375, 0.8666, 0.7401], ["P", "2i", 0.3371, 0.3147, 0.61], ["O", "2i", 0.0919, 0.288, 0.3881], ["O", "2i", 0.2255, 0.1664, 0.7262], ["O", "2i", 0.2743, 0.9603, 0.045], ["O", "2i", 0.4093, 0.7583, 0.4464], ["O", "2i", 0.4407, 0.5699, 0.7826]], "relaxed_in": "r²SCAN+U (U = 1.7 eV on Mn and 1 eV on V)", "starting_structure": "a calculated one from the Open Quantum Materials Database"}, "ground_state": {"method": "r²SCAN+U", "program": "dft", "energy_above_hull_meV_per_atom": 49, "magnetic_order": "antiferromagnetic"}, "notes_on_the_results": {"notes": ["They are fitted to E = −Σ J e·e over pairs of unit vectors, so a positive J favours parallel spins. There are 16 couplings, out to 5.1 Å, which take in those of longer bonds. Of the couplings, 7 are too small to tell from none, and taken as none. The fit misses the energies by 0.34 meV per spin, where those energies span 34 meV per spin. With only 8 of the couplings it misses by 0.55, so the others may be standing in for something else, and the results are rough.", "All of one atom's couplings add up to: Mn +44.1, V +21.4 meV. In such a sum each counts as positive where it favours this order. In the model, parallel spins lie 30 meV per spin above this order, with the structure held.", "In the model this order is stable against every small turn, so no spiral, canting or other order lies lower.", "With the same couplings, quantum spins that all had one S would have mean-field and Curie–Weiss temperatures (S + 1)/S times as large as these classical ones. But the model's moments differ in size, and if the real spins do too, no such factor holds."]}, "run_times": {"this_property": ["r²SCAN+U single point, 25 runs (spin-polarised): from 11 s (16 atoms, 60 k-points) to 41 s (32 atoms, 36 k-points) on 16 vCPUs, summing to 8.3 min.", "UppASD, classical Heisenberg Monte Carlo temperature scan with the model's ground state and spin waves (8 spins and 28 couplings per cell, supercells of some thousands of spins): 14 s on 16 vCPUs (Intel Xeon).", "Together these used 2.3 vCPU-hours."]}}